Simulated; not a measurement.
{"formula": "MnMoO4", "space_group": "C2/m", "property": "magnetic ground state among collinear orders", "method": {"name": "r²SCAN+U (U = 1.7 eV on Mn and 2.7 eV on Mo)", "program": "dft", "known_error": "On oxides and halides with a U in our tests, it told rightly whether a magnet has a net moment or is an antiferromagnet in 158 of 184, missed measured ordered moments by 0.3 μB on average, and gave an order to 10 of 11 that really have none. Its competing phases and elements may have used one too. Put on one zero, their energies agreed within 0.13 meV per atom in nine of ten, but about one magnetic run in fifty ended in another state."}, "notes": ["The moments are spins alone, and a site's is that within a sphere whose radius is about 0.4 of its atom's shortest bond.", "A label such as Mn1 counts that element's sites, in the structure's order.", "A real form can lie above another if it is made at high pressure or temperature. DFT can also misrank two forms, as r²SCAN puts rutile above anatase, and hcp Co above bcc.", "In our tests on oxides of divalent Mn or Ni, the gap in r²SCAN with a U was mostly too narrow, by up to 1.8 eV."], "caution": "Some of these results are doubtful; see the notes after them.", "values": {"magnetic_order": "antiferromagnetic", "kind_of_order_is_decided_in_this_method": true, "net_moment_μB_per_formula_unit": 0.0, "site_moments_μB": {"Mn1": [4.16, -4.16], "Mn2": [4.16, -4.16], "Mo2": [0.03, -0.03]}, "list_of_orders": [{"order": "the ground state's order (spins opposed in none of the Mn1–Mn2 pairs at 3.37 Å, none of the Mn2–Mn2 pairs at 5.14 Å and all at 5.24 Å)", "energy_meV_per_magnetic_atom": -4.0}, {"order": "spins opposed in none of the Mn1–Mn2 pairs at 3.37 Å, half of the Mn2–Mn2 pairs at 5.14 Å and all at 5.24 Å", "energy_meV_per_magnetic_atom": -3.4}, {"order": "spins opposed in none of the Mn1–Mn2 pairs at 3.37 Å, all of the Mn2–Mn2 pairs at 5.14 Å and none at 5.24 Å", "energy_meV_per_magnetic_atom": -3.3}, {"order": "spins opposed in all of the Mn1–Mn2 pairs at 3.37 Å, none of the Mn2–Mn2 pairs at 5.14 Å and all at 5.24 Å", "energy_meV_per_magnetic_atom": -0.1}, {"order": "parallel spins", "energy_meV_per_magnetic_atom": 0}]}, "structure": {"cell": {"a": 10.531, "b": 9.528, "c": 7.174, "beta": 106.48}, "sites": [["Mn", "4g", 0, 0.1835, 0], ["Mn", "4i", 0.2058, 0, 0.3628], ["Mo", "4h", 0, 0.2501, 0.5], ["Mo", "4i", 0.2696, 0, 0.9057], ["O", "4i", 0.1424, 0, 0.0367], ["O", "4i", 0.1995, 0, 0.652], ["O", "8j", 0.0419, 0.1531, 0.3094], ["O", "8j", 0.1361, 0.348, 0.03], ["O", "8j", 0.1378, 0.3539, 0.6073]], "relaxed_in": "r²SCAN+U (U = 1.7 eV on Mn and 2.7 eV on Mo)", "starting_structure": "a measured one from the Crystallography Open Database"}, "measured": ["The measured magnetic order is antiferromagnetic, at 5.5 K, by neutron diffraction, on a powder (doi:10.1524/zkri.1994.209.12.936).", "A real order can be non-collinear, or repeat over a longer distance than any of the few arrangements that are calculated."], "ground_state": {"method": "r²SCAN+U", "program": "dft", "energy_above_hull_meV_per_atom": 17}, "notes_on_the_results": {"notes": ["By their coarse meshes of k-points, the list's energies can be several meV off.", "The crystal lies 17 meV per atom above another structure of this formula, one from the Materials Project in space group P2/c.", "Spins are parallel out to 5.14 Å, and opposed in all of the Mn2–Mn2 pairs at 5.24 Å and in all of the Mn1–Mn1 pairs at 5.42 Å.", "This is the lowest state found from 22 collinear starts. The list's distances and energies, per Mn, are from rougher runs with fewer k-points, on the structure relaxed from parallel spins. With the full k-points, and relaxed only where that promised a gain, this state lies 4.0 meV per Mn below parallel spins. Relaxing this order promised next to no gain, so its structure is the one to which the parallel start relaxed. The list leaves out further states, from −3.1 up."]}}